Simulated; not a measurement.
{"formula": "Zr3Pd2In3", "space_group": "P-62m", "property": "plasma frequency and Fermi velocity", "method": {"name": "r²SCAN", "program": "The DFT code and BoltzTraP2 26.3.1", "known_error": "In our tests on 28 metals, its plasma frequencies missed the measured ones by 13% in the median and were mostly too high, most of all in the magnets Fe and FeSn, at 1.7 and 2.6 times the measured."}, "notes": ["BoltzTraP2 interpolated the bands from 120 irreducible k-points. The sums over the Fermi surface are at 300 K, without spin–orbit coupling. The plasma frequency is Drude's, unscreened. All electrons are taken to have one mean free path λ, which isn't calculated. Correlations that make electrons heavier are left out."], "caution": "The crystal's structure or ground state is in some doubt; see the notes after the results.", "structure": {"cell": {"a": 7.479, "c": 3.38}, "sites": [["Zr", "3f", 0.4132, 0, 0], ["Pd", "2d", "1/3", "2/3", 0.5], ["In", "3g", 0.7649, 0, 0.5]], "relaxed_in": "r²SCAN", "starting_structure": "a calculated one from the Alexandria database"}, "values": {"plasma_frequency_eV": 2.82, "rms_fermi_velocity_1e5_m_per_s": 2.95, "resistivity_times_mean_free_path_1e-16_ohm_m2": 22.6, "lowest_plasma_frequency_eV": 2.06, "highest_plasma_frequency_eV": 3.92, "resistivity_times_mean_free_path_along_best_axis_1e-16_ohm_m2": 14.2, "resistivity_times_mean_free_path_along_worst_axis_1e-16_ohm_m2": 31.9}, "ground_state": {"method": "r²SCAN", "program": "dft", "energy_above_hull_meV_per_atom": 32, "magnetic_order": "none", "kind_of_order_is_decided_in_this_method": false}, "notes_on_the_results": {"notes": ["The plasma frequency is 2.06 eV in the ab plane and 3.92 along c, with a root mean square of 2.82. On their own k-mesh, these sums have 0.71 states per eV and atom at the Fermi level.", "The resistivity times λ is 31.9 × 10⁻¹⁶ Ω m² in the ab plane and 14.2 along c, with a harmonic mean of 22.6.", "The remaining notes are on the crystal's structure and ground state.", "The magnetic order is undecided, since the lowest states are too close to rank with confidence."]}, "run_times": {"this_property": ["r²SCAN single point with band energies, 2 runs (8 atoms, 324 k-points): 29 s (bands at 64 k-points) and 31 s (bands at 120 k-points) on 4 vCPUs (AMD EPYC).", "r²SCAN single point with band energies (8 atoms, 324 k-points, bands at 320 k-points): 23 s on 16 vCPUs (AMD EPYC).", "BoltzTraP2, band interpolation and Boltzmann transport, 2 runs (8 atoms): 4 s (6 bands, 64 irreducible k-points) and 4 s (7 bands, 120 irreducible k-points) on 4 vCPUs (Intel Xeon).", "Together these used 11 vCPU-minutes."]}}